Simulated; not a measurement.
{"formula": "La2NiPdO6", "space_group": "C2/m", "property": "altermagnetism and spin splitting", "method": {"name": "r²SCAN+U (U = 2.4 eV on Ni)", "program": "dft", "known_error": "Its classing of a given order agreed with a second analysis for all 137 antiferromagnets in our tests, so it is as sure as the calculated order and structure."}, "notes": ["The remaining notes are on the crystal's structure and ground state.", "In our tests on oxides of divalent Mn or Ni, the gap in r²SCAN with a U was mostly too narrow, by up to 1.8 eV.", "r²SCAN+U can choose the wrong magnetic order, or give one to a crystal that really has none."], "values": {"is_altermagnet": false, "largest_spin_moment_within_a_sphere_μB": 1.61}, "structure": {"cell": {"a": 9.669, "b": 5.509, "c": 5.645, "beta": 125.57}, "sites": [["La", "4i", 0.2501, 0, 0.741], ["Ni", "2a", 0, 0, 0], ["Pd", "2d", 0, 0.5, 0.5], ["O", "4i", 0.2521, 0, 0.1645], ["O", "8j", 0.0509, 0.2505, 0.3028]], "relaxed_in": "r²SCAN+U (U = 2.4 eV on Ni)", "starting_structure": "a calculated one from the Alexandria database"}, "ground_state": {"method": "r²SCAN+U", "program": "dft", "energy_above_hull_meV_per_atom": 9, "magnetic_order": "antiferromagnetic"}, "notes_on_the_results": {"notes": ["In the calculated order, spins are parallel out to 5.51 Å, and opposed in half of the Ni–Ni pairs at 5.57 Å and in all at 5.65 Å. The real crystal's pattern can be another.", "It isn't an altermagnet, since a translation takes one spin's atoms to the other's, which makes the two spins' bands the same at every k-point. None of the orders that were searched is one.", "The remaining notes are on the crystal's structure and ground state.", "The crystal lies 9 meV per atom above another structure of this formula, one from Alexandria in space group P2_1/c."]}}